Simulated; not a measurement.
{"title": "On ZnF₂(110) with one added ZnF₂ unit, Al(CH₃)₃ hands one CH₃ to one Zn atom, and leaves with one of the surface's halogen atoms", "sort": "barrier of a ligand exchange", "process": "A model of a step in thermal atomic layer etching. Materials and reagents are varied systematically, so this pair needn't be a known or workable etch.", "equation": "F* + Al(CH₃)₃ → CH₃* + AlF(CH₃)₂", "notation": "A star marks what is bound to the surface. Each gas is the one written molecule, though some would condense or form dimers, as those of Al and Ga do strongly.", "surface": "ZnF₂(110) with one added ZnF₂ unit. The reacting atom is the added Zn. It starts with 5 F as neighbours, of which no F is terminal. Only paths that hand the ligand to that atom were searched.", "series": [{"series": "On fluorides and fluorinated surfaces, Al(CH₃)₃ hands one CH₃ to a metal atom, and leaves with one of the surface's halogen atoms", "what_changes": "the surface", "here": "ZnF₂(110) with one added ZnF₂ unit"}, {"series": "On surfaces of ZnF₂, Al(CH₃)₃ hands one CH₃ to a metal atom, and leaves with one of the surface's halogen atoms", "what_changes": "the face or the site", "here": "ZnF₂(110) with one added ZnF₂ unit"}, {"series": "On ZnF₂(110) with one added ZnF₂ unit, a reagent hands one CH₃ to one Zn atom, and leaves with one of the surface's halogen atoms", "what_changes": "the reagent", "here": "Al(CH₃)₃"}, {"series": "On ZnF₂(110) with one added ZnF₂ unit, M(CH₃)₃ hands one CH₃ to one Zn atom, and leaves with one of the surface's halogen atoms", "what_changes": "the central atom M", "here": "Al"}, {"series": "On ZnF₂(110) with one added ZnF₂ unit, a compound of Al hands one CH₃ to one Zn atom, and leaves with one of the surface's halogen atoms", "what_changes": "the ligands that stay", "here": "Al(CH₃)₃"}, {"series": "On ZnF₂(110) with one added ZnF₂ unit, Al(CH₃)₂L hands one L to one Zn atom, and leaves with one of the surface's halogen atoms", "what_changes": "the ligand L", "here": "CH₃"}, {"series": "On ZnF₂(110) with one added ZnF₂ unit, Al(CH₃)₃ hands one CH₃ after another to one Zn atom", "what_changes": "the number that the atom has already", "here": 0}, {"series": "On ZnF₂(110) with one added ZnF₂ unit, AlL₃ hands one L to one Zn atom, and leaves with one of the surface's halogen atoms", "what_changes": "the ligand L", "here": "CH₃"}], "method": {"slab": "The slab was cut from the crystal, at r²SCAN+rVV10's lattice, as a stoichiometric and nonpolar one whose ending the learned potential PET-MAD chose. Both its sides were relaxed in r²SCAN+rVV10 before its lowest atoms were held. One formula unit was then put on top, in the lowest place that the potential found, as a model of a rough surface. For this record DFT relaxed all but the 40 held atoms of the slab's 147 (Zn₄₉F₉₈), in a periodic cell of 13.24 by 14.13 Å at 62° (1.65 nm²) that is 27.5 Å high.", "dft": "Plane-wave PAW DFT, with a cutoff of 570 eV (around which the plane waves fade out), the Γ point alone, Gaussian smearing of 0.02 eV and a dipole correction. Each gas is one molecule in a box, at the same cutoff. Structures were converged on r²SCAN+rVV10's own forces, to 0.03 eV/Å unless a doubt says otherwise, by our optimiser, in which a learned potential only chooses the next point. Each energy is then a single point with a search for lower electronic states, magnetic ones included. The values in HSE06-D3(BJ), rev-vdW-DF2, RPBE and ωB97M-V are such single points on r²SCAN+rVV10's structures, and not those methods' own minima or saddles. RPBE has no dispersion term, so can put a state that dispersion binds, as it does a large adsorbed molecule, far too high.", "search": "Paths were searched with the potential PET-MAD (PET-MAD-S 1.6, learned from r²SCAN without spin), with D3(BJ) added. From 48 choices of reacting atoms it relaxed 262 poses with the bonds half made, tried to climb from 46 of them to saddles, and drove the bonds from 20 other starts, and found 21 paths, repeats included. The choices were of these sorts: Al goes to a bridging F of the same Zn atom; Al goes to a bridging F that isn't bonded to that Zn atom. 4 of the lowest paths were then tried in DFT. The record gives one that runs downhill from the gas if there is one, and otherwise the lowest, preferring those without side reactions. A lower path, or another reaction altogether, may exist. Any barrier between the gas and the path's start wasn't searched for in DFT. Where a path's products lie above its saddle, it was ranked mostly by their energy in the potential.", "warnings": "The optimiser's points go through the program's interface for dynamics, which can warn of a trajectory's energy whenever the search jumps to an unrelated structure. A real change of electronic state at a given structure shows against its single point, and is then listed as a doubt."}, "known_errors": ["This sort missed our check against the temperatures at which chlorosilanes begin to exchange Cl for F on fluoride powders, which tests only an order. Over 14 cases, the path's highest point over the free reagent in r²SCAN+rVV10 put 16 of 22 like pairs (73%) in the measured order, where the mark was 75% and chance gives 50%. No other reagent or sort of surface was tested. Si(CH₃)₄, which doesn't react, lay above SiCl₄ on 5 of the 5 fluorides that have both values, where the mark was 5 of 6. No single step's measured barrier was found.", "A search with twice the effort and another seed led DFT to a highest saddle or a product over 0.1 eV lower in 8 of 28 repeated cases (by up to 1.19 eV), and to another sort of outcome in 3. On bare oxides alone, it found a lower one in 4 of 7. A finer k-mesh changed 14 cases' energies by 0.003 eV on average (0.4% of their mean size), and by at most 0.01.", "Molecules and crystals passed our check of the changes between like cases, against measured or tabulated enthalpies, which include the vibrations that these energies lack. r²SCAN+rVV10's mean errors, with their shares of the enthalpies' mean size, were 0.17 eV (5%) for 19 sublimations of halides, 0.10 eV (9%) for 13 gaseous dimers and adducts, 0.31 eV (33%) for 9 gas reactions that each exchange two to four F for Cl (half of it from InF₃ alone) and 0.33 eV (35%) for 4 reactions that form gaseous acetylacetonates. In the first two groups its values mostly lie above the enthalpies. On r²SCAN+rVV10's structures the four shares were 4, 8, 50 and 52% in HSE06-D3(BJ); 11, 10, 39 and 46% in rev-vdW-DF2; 43, 42, 41 and 53% in RPBE; 4, 5, 35 and 24% in ωB97M-V.", "Energies are electronic ones, extrapolated to no smearing, with no zero-point, thermal or entropy terms and no spin–orbit coupling. They hold for this slab and coverage, and the slab's size wasn't varied for this case.", "No deeper bound state was searched for in this case."], "doubts": ["Some of these results are doubtful; see the notes after them."], "reacting_bonds": {"site_and_mechanism": "Al goes to a bridging F of the same Zn atom", "bonds_to_form": ["C149–Zn145", "Al148–F146"], "bonds_to_break": ["Al148–C149"], "bonds_free_to_break_or_stay": ["F146–Zn43", "F146–Zn145"]}, "outcome": "No barrier was found along this path. DFT followed it downhill to the reacted state. It starts 0.26 eV below the reactants apart, with the gas's nearest atom 3.1 Å from one of the surface's. That took a rough scan of the bonds' lengths out of a shallow minimum, which rose by no more than 0.02 eV. The gas can also stay whole, as the adsorbed complex, and the barrier from that is unknown. The step's largest rise is from the path's end to the products apart.", "values": [{"quantity": "barrier from the path's start to its end", "definition": "No saddle was found, in r²SCAN+rVV10. The other methods didn't test that.", "eV": {"r²SCAN+rVV10": 0.0}}, {"quantity": "largest rise", "definition": "Each method's own largest rise from one state to a later one, between the reactants and the products, among the states that it calculated. In r²SCAN+rVV10 it's from the path's end to the products apart.", "eV": {"r²SCAN+rVV10": 2.23, "HSE06-D3(BJ)": 1.99, "rev-vdW-DF2": 1.73, "RPBE": 0.57, "ωB97M-V": 2.09}, "agreement": "The slab's 4 methods with dispersion span 0.50 eV, or 22% of r²SCAN+rVV10's value."}, {"quantity": "adsorption energy", "definition": "The energy of the adsorbed complex less that of the reactants apart. It's negative where the gas binds. That state is a chemically bound adduct, with Al148–F147 formed. Only places near the reacting sites were searched.", "eV": {"r²SCAN+rVV10": -2.16, "HSE06-D3(BJ)": -2.1, "rev-vdW-DF2": -1.98, "RPBE": -1.23, "ωB97M-V": -2.08}, "agreement": "The slab's 4 methods with dispersion agree on the sign, and span 0.18 eV, or 8% of r²SCAN+rVV10's value. RPBE, without dispersion, has the same sign as r²SCAN+rVV10."}, {"quantity": "reaction energy", "definition": "The energy of the products apart less that of the reactants apart. It's negative where the step releases energy. The surface after was relaxed from this path's end, and may not be in its lowest form.", "eV": {"r²SCAN+rVV10": -0.75, "HSE06-D3(BJ)": -0.94, "rev-vdW-DF2": -1.15, "RPBE": -1.51, "ωB97M-V": -0.81}, "agreement": "The slab's 4 methods with dispersion agree on the sign, and span 0.40 eV, or 53% of r²SCAN+rVV10's value. RPBE, without dispersion, has the same sign as r²SCAN+rVV10."}, {"quantity": "reaction energy before anything leaves", "definition": "The energy of the path's end less that of the reactants apart.", "eV": {"r²SCAN+rVV10": -2.98, "HSE06-D3(BJ)": -2.93, "rev-vdW-DF2": -2.88, "RPBE": -2.08, "ωB97M-V": -2.9}, "agreement": "The slab's 4 methods with dispersion agree on the sign, and span 0.10 eV, or 3% of r²SCAN+rVV10's value. RPBE, without dispersion, has the same sign as r²SCAN+rVV10."}, {"quantity": "desorption energy of what leaves", "definition": "The energy of the products apart less that of the path's end. It includes the surface's relaxation afterwards, and no barrier to it was searched for.", "eV": {"r²SCAN+rVV10": 2.23, "HSE06-D3(BJ)": 1.99, "rev-vdW-DF2": 1.73, "RPBE": 0.57, "ωB97M-V": 2.09}, "agreement": "The slab's 4 methods with dispersion agree on the sign, and span 0.50 eV, or 22% of r²SCAN+rVV10's value. RPBE, without dispersion, has the same sign as r²SCAN+rVV10."}], "notes": ["DFT also converged a saddle of a proposed path, at -0.82 eV from the reactants apart, which isn't on the path that is given."], "states": {"about": "All of these are r²SCAN+rVV10's, unless a key names another method. An atom's number is its place in the cell, and a bonded neighbour is any atom within about 1.3 times the sum of the covalent radii, which at a saddle can be a mere contact. Energies count from the surface before the step, with any arriving gas far away. Stiff vibrations are the harmonic ones above 1300 cm⁻¹, of the atoms around the reacting bonds alone. A slab's gap and edges are those of the whole thin slab at its k-points, surface states and underside included, so they aren't the material's own. Where a molecule has no bound empty level, its LUMO is a state of its box. The dipole is the whole cell's, and is positive where its positive end is on top.", "in_order": [{"state": "the surface before the step", "is": "a minimum", "lengths_Å": {"F146–Zn43": 1.94, "F146–Zn145": 1.9}, "bonded_neighbours_Å": {"Zn43": "F146 1.94, F123 2.00, F120 2.01, F87 2.03, F97 2.08, F100 2.18", "Zn145": "F146 1.90, F147 1.90, F131 2.05, F130 2.05, F100 2.15", "F146": "Zn145 1.90, Zn43 1.94"}, "bader_charges_e": {"Zn43": 1.52, "Zn145": 1.5, "F146": -0.74}, "gap_eV": {"r²SCAN+rVV10": 3.8, "HSE06-D3(BJ)": 5.57}, "band_edges_from_the_vacuum_eV": {"r²SCAN+rVV10": {"highest_filled": -8.19, "lowest_empty": -4.39}, "HSE06-D3(BJ)": {"highest_filled": -9.48, "lowest_empty": -3.91}}, "dipole_e_Å": 0.12}, {"state": "the arriving gas", "is": "a molecule of AlC₃H₉", "lengths_Å": {"Al148–C149": 1.95}, "stiff_vibrations_per_cm": [1443, 1446, 3009, 3071, 3098], "bonded_neighbours_Å": {"Al148": "C149 1.95, C153 1.95, C157 1.95", "C149": "H150 1.09, H151 1.09, H152 1.10, Al148 1.95"}, "bader_charges_e": {"Al148": 2.35, "C149": -0.75}, "homo_lumo_gap_eV": {"r²SCAN+rVV10": 5.76, "HSE06-D3(BJ)": 6.42}}, {"state": "the adsorbed complex", "is": "a minimum off the path, the lowest that was found with the gas whole, which may lie at another site", "energy_eV": -2.16, "lengths_Å": {"Al148–C149": 1.95, "Al148–F147": 1.75, "C157–Zn145": 1.99}, "stiff_vibrations_per_cm": [1452, 1461, 2948, 3063, 3100], "bonded_neighbours_Å": {"Zn145": "F146 1.89, F130 2.04, C157 1.99", "F147": "Al148 1.75, Zn44 2.00", "Al148": "F147 1.75, C153 1.93, C149 1.95, C157 2.34", "C149": "H151 1.09, H152 1.09, H150 1.10, Al148 1.95", "C157": "H158 1.09, H159 1.10, H160 1.11, Zn145 1.99, Al148 2.34"}, "bader_charges_e": {"Zn145": 1.27, "F147": -0.87, "Al148": 2.43, "C149": -0.76, "C157": -0.56, "sum over the atoms from the gas": 0.43}, "gap_eV": {"r²SCAN+rVV10": 2.93, "HSE06-D3(BJ)": 4.01}, "dipole_e_Å": 0.55, "other_bonds_since_the_reactants": "Zn145–C157 and F147–Al148 formed, and F100–Zn145 and Zn145–F147 parted"}, {"state": "the path's start", "is": "no minimum, but the point from which DFT's free relaxation began, as the potential's search placed it", "energy_eV": -0.26, "lengths_Å": {"C149–Zn145": 4.93, "Al148–F146": 3.72, "Al148–C149": 1.96, "F146–Zn43": 1.96, "F146–Zn145": 1.91}}, {"state": "the path's end", "is": "a minimum", "energy_eV": -2.98, "lengths_Å": {"C149–Zn145": 1.9, "Al148–F146": 1.77, "Al148–C149": 4.68, "F146–Zn43": 1.98, "F146–Zn145": 2.85}, "stiff_vibrations_per_cm": [1450, 1453, 3043, 3128, 3132], "bonded_neighbours_Å": {"Zn43": "F146 1.98, F87 1.98, F100 2.00, F97 2.02, F123 2.06, F120 2.08", "Zn145": "F147 1.86, F131 2.16, C149 1.90", "F146": "Al148 1.77, Zn43 1.98", "Al148": "F146 1.77, F134 1.82, C157 1.94, C153 1.99", "C149": "H151 1.09, H152 1.09, H150 1.09, Zn145 1.90"}, "bader_charges_e": {"Zn43": 1.53, "Zn145": 1.1, "F146": -0.86, "Al148": 2.48, "C149": -0.32}, "gap_eV": {"r²SCAN+rVV10": 2.57, "HSE06-D3(BJ)": 3.65}, "dipole_e_Å": 0.21, "other_bonds_since_the_reactants": "F134–Al148 formed, and Zn38–F134, F100–Zn145 and F130–Zn145 parted"}, {"state": "the surface after the step", "is": "a minimum", "lengths_Å": {"C149–Zn145": 1.91}, "stiff_vibrations_per_cm": [1452, 1454, 3047, 3128, 3136], "bonded_neighbours_Å": {"Zn43": "F87 1.96, F123 1.96, F100 1.99, F97 2.00, F120 2.00", "Zn145": "F147 1.87, F131 2.05, C149 1.91", "C149": "H151 1.09, H152 1.09, H150 1.09, Zn145 1.91"}, "bader_charges_e": {"Zn43": 1.52, "Zn145": 1.09, "C149": -0.32}, "gap_eV": {"r²SCAN+rVV10": 3.08, "HSE06-D3(BJ)": 4.1}, "band_edges_from_the_vacuum_eV": {"r²SCAN+rVV10": {"highest_filled": -7.38, "lowest_empty": -4.3}, "HSE06-D3(BJ)": {"highest_filled": -7.95, "lowest_empty": -3.85}}, "dipole_e_Å": 0.19, "other_bonds_since_the_reactants": "F100–Zn145 and F130–Zn145 parted"}, {"state": "the leaving gas", "is": "a molecule of AlC₂H₆F", "lengths_Å": {"Al148–F146": 1.66}, "bonded_neighbours_Å": {"F146": "Al148 1.66", "Al148": "F146 1.66, C153 1.94, C157 1.94"}, "bader_charges_e": {"F146": -0.89, "Al148": 2.41}, "homo_lumo_gap_eV": {"r²SCAN+rVV10": 6.16, "HSE06-D3(BJ)": 6.67}}]}, "structures": {"about": "Positions in Å of the reacting groups and the atoms that hold them, with the vacuum along +z. The minima and saddles are r²SCAN+rVV10's. The slab is periodic in its plane, so two bonded atoms may be printed a cell apart.", "the path's start": "Zn43 9.92 6.19 13.97; F87 9.85 6.20 11.93; F97 11.26 4.61 13.78; F100 11.34 7.79 13.63; F120 8.74 4.57 14.09; F123 8.74 7.80 13.91; F130 13.13 6.45 15.12; F131 13.13 9.15 15.11; F134 6.61 6.23 15.11; Zn145 11.72 7.80 15.74; F146 10.46 6.37 15.84; F147 10.46 9.22 15.81; Al148 9.81 4.80 19.16; C149 11.36 5.52 20.10; H150 11.30 6.61 20.25; H151 11.37 5.09 21.11; H152 12.33 5.29 19.66; C153 10.03 3.28 17.93; H154 9.16 3.13 17.29; H155 10.93 3.37 17.31; H156 10.16 2.37 18.53; C157 8.05 5.46 19.68; H158 7.22 4.96 19.17; H159 7.90 5.32 20.76; H160 7.96 6.53 19.50", "the path's end": "Zn43 9.98 6.27 13.82; F87 9.90 6.23 11.83; F97 11.20 4.65 13.83; F100 11.26 7.81 13.68; F120 8.67 4.66 13.70; F123 8.65 7.83 13.72; F130 13.17 6.28 15.07; F131 13.04 9.29 15.15; F134 7.15 6.00 15.36; Zn145 11.67 8.48 16.61; F146 9.77 6.54 15.77; F147 10.29 9.41 15.79; Al148 8.47 5.65 16.57; C149 12.51 7.50 18.02; H150 13.55 7.81 18.11; H151 12.01 7.66 18.98; H152 12.48 6.44 17.77; C153 9.20 3.81 16.42; H154 8.54 3.12 15.89; H155 10.20 3.89 15.95; H156 9.41 3.32 17.38; C157 7.95 6.52 18.22; H158 7.04 6.09 18.65; H159 8.72 6.45 18.98; H160 7.75 7.58 18.05"}, "notes_on_the_results": {"doubts": ["By the surface after the step, Zn145 has lost 2 further bonds and risen 1.0 Å. So this path also pulls that atom from its site, and says little about the step at a more open one."]}, "run_times": ["search for a molecule's low forms with the learned potential OrbMol-v2, 2 runs (10 to 13 atoms): 18 s each on 8 vCPUs (AMD EPYC).", "search for the step's paths with the learned potential PET-MAD and D3(BJ) (160 atoms): 7,005 s on 16 vCPUs (Intel Xeon).", "r²SCAN+rVV10 relaxation, with the learned potential PET-MAD choosing the steps, 9 runs (147 to 160 atoms): 62 to 608 s each on 16 vCPUs (AMD EPYC, Intel Xeon).", "r²SCAN+rVV10 single point, with a search for lower electronic states, 11 runs (147 to 160 atoms): 62 to 187 s each on 16 vCPUs (AMD EPYC, AMD EPYC 9755, Intel Xeon, Intel Xeon 6975P-C).", "r²SCAN+rVV10 relaxation of a molecule in the DFT code, with the learned potential PET-MAD choosing the steps, 3 runs (10 to 13 atoms): 21 to 46 s each on 8 vCPUs (AMD EPYC, AMD EPYC 9755).", "r²SCAN+rVV10 single point of a molecule in the DFT code, with a search for lower electronic states, 5 runs (10 to 13 atoms): 26 to 50 s each on 8 vCPUs (AMD EPYC, AMD EPYC 9755).", "r²SCAN+rVV10 search for saddles and their ends in the DFT code, with the learned potential PET-MAD choosing the steps (160 atoms): 16,595 s on 16 vCPUs (Intel Xeon).", "rev-vdW-DF2 single point of a molecule in the DFT code, with a search for lower electronic states, 4 runs (10 to 13 atoms): 19 to 33 s each on 8 vCPUs (AMD EPYC, AMD EPYC 9755).", "RPBE single point of a molecule in the DFT code, with a search for lower electronic states, 4 runs (10 to 13 atoms): 11 to 37 s each on 8 vCPUs (AMD EPYC, AMD EPYC 9755).", "HSE06-D3(BJ) single point of a molecule in the DFT code, with a search for lower electronic states, 4 runs (10 to 13 atoms): 29 to 46 s each on 8 vCPUs (AMD EPYC, AMD EPYC 9755).", "ωB97M-V single point of a molecule in the DFT code, with a search for lower electronic states, 2 runs (10 to 13 atoms): 118 to 121 s each on 8 vCPUs (AMD EPYC, AMD EPYC 9755).", "rev-vdW-DF2 single point, with a search for lower electronic states, 3 runs (147 to 150 atoms): 76 to 316 s each on 16 vCPUs (AMD EPYC, Intel Xeon).", "RPBE single point, with a search for lower electronic states, 3 runs (147 to 150 atoms): 43 to 70 s each on 16 vCPUs (AMD EPYC).", "HSE06-D3(BJ) single point, with a search for lower electronic states (147 atoms): 22 s on one H100.", "ωB97M-V single point, with a search for lower electronic states (147 atoms): 42 s on one H100.", "rev-vdW-DF2 single points on 3 structures in the DFT code, with a search for lower electronic states (160 atoms): 497 s on 16 vCPUs (Intel Xeon).", "RPBE single points on 3 structures in the DFT code, with a search for lower electronic states (160 atoms): 236 s on 16 vCPUs (Intel Xeon).", "HSE06-D3(BJ) single points on 3 structures in the DFT code, with a search for lower electronic states (160 atoms): 70 s on one H100.", "ωB97M-V single points on 3 structures in the DFT code, with a search for lower electronic states (160 atoms): 156 s on one H100.", "r²SCAN+rVV10 force constants by finite differences in the DFT code, 4 runs (147 to 160 atoms): 981 to 2,737 s each on 16 vCPUs (AMD EPYC, AMD EPYC 9755, Intel Xeon).", "r²SCAN+rVV10 force constants by finite differences in the DFT code, 2 runs (10 to 13 atoms): 134 to 324 s each on 8 vCPUs (AMD EPYC, AMD EPYC 9755).", "HSE06-D3(BJ) single point, with a search for lower electronic states, 2 runs (147 to 150 atoms): 349 to 695 s each on 16 vCPUs (Intel Xeon).", "ωB97M-V single point, with a search for lower electronic states, 2 runs (147 to 150 atoms): 1,938 to 3,091 s each on 16 vCPUs (Intel Xeon).", "search for low forms with the learned potential PET-MAD and D3(BJ) (150 atoms): 1,142 s on 16 vCPUs (Intel Xeon).", "r²SCAN+rVV10 relaxation of a molecule in the DFT code, with the learned potential OrbMol-v2 choosing the steps, 2 runs (10 to 13 atoms): 20 to 28 s each on 16 vCPUs (AMD EPYC).", "a run of the DFT code that needed more memory, 2 runs (10 to 13 atoms): 31 to 49 s each on 8 vCPUs (AMD EPYC).", "ωB97M-V single point of a molecule in the DFT code, with a search for lower electronic states, 2 runs (10 to 13 atoms): 19 s each on one H200."]}